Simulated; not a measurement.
{"material": "amorphous Sn₆₅Zn₁₉In₁₆ oxide", "family": "amorphous oxide semiconductors", "design": {"base": "Sn", "second": "Zn", "second_percent": 19, "third": "In", "third_percent": 16, "fourth": null, "fourth_percent": 0}, "nominal_atomic_percent": {"In": 5.86, "O": 63.37, "Sn": 23.81, "Zn": 6.96}, "method": "The learned potential PET-MAD-S 1.6 cooled 6 melts of about 101 atoms (starting temperature 3400 to 3800 K) at 74 to 83 K/ps, with its pressure corrected to DFT's, to 45% of their starting temperature, and then to 300 K in a few ps. r²SCAN+rVV10 then relaxed each glass's atoms and volume at 0 K. Springs kept the hot anions from pairing. So fast a quench leaves more disorder than a real glass has, and the composition may really crystallise or unmix. VASP then calculated the cells in r²SCAN+rVV10 at one k-point, without spin. A cell counts as relaxed if no force is over 0.15 eV/Å. A learned potential proposes how the ions follow a strain or a field, and directions in which it slides are pinned. That can leave one cell's modulus a fifth too high. The moduli are Voigt's averages, an upper bound. Neighbours are counted within 1.32 times the cation's usual distance to its three nearest anions, and their means are over the cations. The mean bond length averages each kind of bond's median. The formation energy is from the elements' crystals and molecules, whose runs had their own cutoff and k-meshes, with no correction. The electrons' responses are plain r²SCAN's. ε∞ is from our DFT code, by perturbation theory on a 3×3×3 mesh, with the cells as VASP had relaxed them. The ions' part of κ is VASP's, with Born charges from a finite field at one k-point. The spectrum is VASP's, of independent electrons on a 3×3×3 mesh, with the empty bands raised by HSE06's shift. Tauc's line is fitted where α is 30,000 to 200,000 per cm, and no gap is given where it ends well below the cells' lowest transitions. The index is at 633 nm, from our DFT code's ε∞, with that spectrum's dispersion.", "check_against_measurements": {"summary": "Against measurements on dense films and bulk glasses of oxides and oxynitrides, this method's mean error, and its root-mean-square error in a change, were: density 1% low and 5% (45 cases); Young's modulus 18% low and 21% (29 cases); index 1% high and 3% (34 cases); dielectric constant κ 3% low and 37% (76 cases); Tauc gap 13% low and 23% (31 cases, and 1 with no value). Over amorphous materials of all sorts, they were 1% high and 2% for 50 bond lengths, and 1% high and 13% for 53 coordination numbers. No formation energy or thermal conductivity was compared. Those cases had ε∞ from VASP's finite field at one k-point, so the index and κ with our DFT code's ε∞ haven't been compared with measurements.", "properties": {"density": {"bar": "met", "least_change_taken_as_resolved": "12%"}, "Young's modulus": {"bar": "missed, with an error in a change of 21% (23% among films), against a bar of 11% and 64% for predicting no change", "least_change_taken_as_resolved": "26%"}, "refractive index": {"bar": "missed, with an error in a change of 4.1% among films, against a bar of 3.5% and 19% for predicting no change", "least_change_taken_as_resolved": "7%"}, "dielectric constant κ": {"bar": "missed, with an error in a change of 37% (45% among films), against a bar of 15% and 90% for predicting no change", "least_change_taken_as_resolved": "57%"}, "mean bond length": {"bar": "missed, with an error in a change of 2.7% among films, against a bar of 2% and 22% for predicting no change", "least_change_taken_as_resolved": "4%"}, "mean coordination number": {"bar": "missed, with an error in a change of 13% (15% among films), against a bar of 10% and 69% for predicting no change", "least_change_taken_as_resolved": "17%"}}}, "density_g_per_cm3": {"mean": 6.458, "standard_error": 0.018, "cells": 6}, "youngs_modulus_gpa": {"mean": 113.068, "standard_error": 3.627, "cells": 6}, "refractive_index": {"mean": 2.134, "standard_error": 0.005, "cells": 4}, "static_dielectric_constant": {"mean": 14.22, "standard_error": 0.447, "cells": 4}, "tauc_gap_ev": {"mean": 2.162, "standard_error": 0.05, "cells": 4}, "mean_coordination": {"mean": 5.577, "standard_error": 0.059, "cells": 6}, "mean_bond_length_angstrom": {"mean": 2.073, "standard_error": 0.004, "cells": 6}, "formation_energy_ev_per_atom": {"mean": -1.73, "standard_error": 0.003, "cells": 6}, "reuss_lower_bound_on_youngs_modulus_gpa": 100.989, "neighbours": {"In": {"O": {"number": 5.833, "median_distance_angstrom": 2.168}}, "O": {"In": {"number": 0.547, "median_distance_angstrom": 2.168}, "Sn": {"number": 2.169, "median_distance_angstrom": 2.064}, "Zn": {"number": 0.508, "median_distance_angstrom": 2.01}}, "Sn": {"O": {"number": 5.785, "median_distance_angstrom": 2.064}}, "Zn": {"O": {"number": 4.643, "median_distance_angstrom": 2.01}}}, "spectrum": {"note": "Near and below the gap it includes the defect states that so fast a quench leaves.", "photon_energy_ev": [1.2, 1.7, 2.2, 2.7, 3.2, 3.7, 4.2, 4.7, 5.2], "epsilon_2": [0.0, 0.0, 0.042, 0.157, 0.396, 0.778, 1.081, 1.305, 1.527]}, "notes_on_the_results": {"remarks": ["HSE06's highest filled and lowest empty levels at Γ, which may be a defect's, lie 1.88, 2.26, 1.89, 2.07 eV apart in the cells. It puts the six levels on each side of the gap 1.15 eV further apart, on average, than r²SCAN does.", "Tauc's line is fitted to the cells' mean r²SCAN spectrum of independent electrons, raised by that much, where α is 30,000 to 200,000 cm⁻¹. α first reaches 10,000 cm⁻¹ at 2.75 eV and 100,000 cm⁻¹ at 4.20 eV.", "The cells' own indices are 2.142, 2.119, 2.140, 2.135, and those cells' mean density is 6.438 g/cm³.", "These cells' mean spectrum absorbs at the index's wavelength (α is about 2,000 cm⁻¹), so that figure is the real part."]}, "run_times": ["r²SCAN response to a field in our DFT code, 4 runs (101 atoms): 28 to 46 s each on one H100."]}